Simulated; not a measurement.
{"formula": "La3FeO6", "space_group": "Cmc2_1", "property": "a calculation that gave no result", "of": {"calculation": "magnetocrystalline anisotropy", "settings": {"functional": "r2SCAN", "self-consistent": false}}, "method": {"name": "magnetocrystalline anisotropy, for the crystal as relaxed in r²SCAN+U (U = 2.5 eV on Fe)", "program": "dft"}, "notes": ["The remaining notes are on the crystal's structure and ground state.", "In our tests on oxides, the gap in r²SCAN with a U missed measured ones by 0.5 eV on average, and was about as often too wide as too narrow.", "r²SCAN+U can choose the wrong magnetic order, or give one to a crystal that really has none."], "structure": {"cell": {"a": 9.404, "b": 11.831, "c": 5.713}, "sites": [["La", "4a", 0, 0.1053, 0], ["La", "8b", 0.1937, 0.393, 0.0374], ["Fe", "4a", 0, 0.3083, 0.5729], ["O", "4a", 0, 0.2855, 0.2449], ["O", "4a", 0, 0.455, 0.7058], ["O", "8b", 0.1521, 0.2397, 0.7397], ["O", "8b", 0.1594, 0.0116, 0.2713]], "relaxed_in": "r²SCAN+U (U = 2.5 eV on Fe)", "starting_structure": "a calculated one from the Materials Project"}, "ground_state": {"method": "r²SCAN+U", "program": "dft", "energy_above_hull_meV_per_atom": 10, "magnetic_order": "ferromagnetic"}, "notes_on_the_results": {"notes": ["The anisotropy is not settled, since the spins' response to spin–orbit coupling comes out unstable in second variation. Self-consistent runs, which don't need that response, weren't made. An unstable response may be the method's fault, or the calculated collinear order may be no minimum."]}, "run_times": {"this_calculation": ["r²SCAN single point with force-theorem magnetic anisotropy, stopped by an error, 3 runs (20 atoms, 36 k-points, spin-polarised): 58 s to 1.9 min each on 16 vCPUs, summing to 4.0 min.", "r²SCAN single point (20 atoms, 36 k-points, spin-polarised): 44 s on 4 vCPUs (AMD EPYC).", "pymatgen, Ewald sums of magnetic dipoles: 1 s on 4 vCPUs (AMD EPYC).", "Together these used 67 vCPU-minutes."]}}